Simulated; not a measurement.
{"formula": "NaPb2BiSe4", "space_group": "P2/m", "property": "relaxed structure and formation energy", "method": {"name": "r²SCAN+rVV10", "program": "dft"}, "notes": ["A learned potential took the relaxation's first steps, and DFT finished it. No distortion of lower symmetry was looked for, except any that an order of spins or orbitals brings, so the crystal may be unstable against one.", "The hull is built from a list of measured and predicted phases of these elements, in the same method. Most of those were relaxed by a learned potential and then loosely by DFT, which in a few left the potential's cell as it was.", "Without spin–orbit coupling, which lowers free atoms of Tl, Pb, Bi and Po, the cohesive energy is too high.", "A label such as Pb1 counts that element's sites, in the structure's order.", "The formation energy is relative to bcc Na, fcc Pb, rhombohedral Bi and trigonal Se.", "Our list of phases has no other structure of this formula, so none was compared.", "Without spin–orbit coupling, the gap in r²SCAN+rVV10 of a compound of Pb, Bi or Po can be far wider than the real one, as it is in PbTe and Bi₂Te₃.", "With spin–orbit coupling a gap in r²SCAN+rVV10 is usually too narrow, so it needn't be nearer the real one than the gap without."], "caution": "Some of these results are doubtful; see the notes after them.", "values": {"formation_energy_eV_per_atom": -0.733, "energy_above_hull_meV_per_atom": 31, "cohesive_energy_eV_per_atom": 3.32, "band_gap_eV": 0.26, "gap_is_direct": false, "least_direct_gap_eV": 0.34, "density_g_per_cm3": 7.3, "volume_Å3_per_atom": 27.35, "magnetic_order": "none", "formation_energy_with_spin_orbit_eV_per_atom": -0.651, "band_gap_with_spin_orbit_eV": 0.0, "states_at_fermi_level_with_spin_orbit_per_eV_per_atom": null, "dimensions_of_bonding": 3, "is_polar": false, "nearest_neighbours_Å": {"Na–Se": 2.93, "Bi–Se": 2.94, "Pb–Se": 3.05}, "neighbours": {"Na": "6 Se (2 at 2.93 and 4 at 3.00 Å) [NaSe₆ octahedron]", "Pb1": "6 Se (2 at 3.05 and 4 at 3.08 Å) [PbSe₆ octahedron]", "Pb2": "6 Se (4 at 3.05 and 2 at 3.06 Å) [PbSe₆ octahedron]", "Bi": "6 Se (2 at 2.94 and 4 at 2.97 Å) [BiSe₆ octahedron]", "Se1": "1 Na at 2.93 Å, 2 Bi at 2.97 Å and 3 Pb (1 at 3.06 and 2 at 3.08 Å)", "Se2": "1 Bi at 2.94 Å, 2 Na at 3.00 Å and 3 Pb at 3.05 Å"}, "lowest_mixture_of_other_formulas": [{"formula": "PbSe", "space_group": "Fm-3m", "share_of_atoms": 0.5, "formation_energy_eV_per_atom": -0.669, "structure_is_from": "the Materials Project"}, {"formula": "NaBiSe2", "space_group": "R-3m", "share_of_atoms": 0.5, "formation_energy_eV_per_atom": -0.859, "structure_is_from": "the Materials Project"}], "energy_above_that_mixture_meV_per_atom": 31}, "structure": {"cell": {"a": 7.347, "b": 4.265, "c": 7.373, "beta": 108.75}, "sites": [["Na", "1a", 0, 0, 0], ["Pb", "1e", 0.5, 0.5, 0], ["Pb", "1g", 0.5, 0, 0.5], ["Bi", "1f", 0, 0.5, 0.5], ["Se", "2m", 0.2361, 0, 0.747], ["Se", "2n", 0.2411, 0.5, 0.2502]], "relaxed_in": "r²SCAN+rVV10", "before_relaxation": {"source": "a calculated one from the Alexandria database", "space_group": "P2/m", "cell": {"a": 7.43, "b": 4.318, "c": 7.464, "beta": 108.69}, "sites": [["Na", "1a", 0, 0, 0], ["Pb", "1e", 0.5, 0.5, 0], ["Pb", "1g", 0.5, 0, 0.5], ["Bi", "1f", 0, 0.5, 0.5], ["Se", "2m", 0.2356, 0, 0.7454], ["Se", "2n", 0.2422, 0.5, 0.2518]]}}, "notes_on_the_results": {"notes": ["The values with spin–orbit coupling rest on a further run, with no atom moved. All the others leave it out. In our tests on four compounds of Pb, formation energies lay 0.12 eV per atom below measured enthalpies on average without the coupling, and 0.03 below with it. Its states at the Fermi level have no value with spin–orbit coupling, since the mesh of k-points doesn't resolve so few.", "With a gap as narrow as this crystal's, r²SCAN+rVV10 can put the wrong valley lowest, as it does in Ge.", "Through its 6 Se, Na shares edges with 2 Na, 6 Pb and 4 Bi, and corners with 6 Pb. Through its 6 Se, Pb1 shares edges with 4 Na, 6 Pb and 2 Bi, and corners with 6 Bi. Through its 6 Se, Pb2 shares edges with 2 Na, 6 Pb and 4 Bi, and corners with 6 Na. Through its 6 Se, Bi shares edges with 4 Na, 6 Pb and 2 Bi, and corners with 6 Pb.", "No moments survive from a start with parallel spins.", "The band gap is indirect, from the zone-boundary point k = (0.5, 0, 0) to Γ. The least direct gap lies at Γ. Here k is in the reciprocal axes of the conventional cell.", "With spin–orbit coupling it has no gap, as the valence and conduction bands overlap by at least 0.02 eV."], "on_the_method": {"known_error": "On compounds with a large volume per atom in our tests, it missed measured formation enthalpies by 0.06 eV per atom and volumes by 1.7% on average. Its competing phases and elements may have used any of our builds. Put on one zero, their energies agreed within 0.13 meV per atom in nine of ten, but about one magnetic run in fifty ended in another state."}}, "run_times": {"relaxation_and_ground_state": ["The learned potential PET-MAD, first guess at the structure, which DFT may not use (8 atoms): 9 s on 4 vCPUs (AMD EPYC).", "r²SCAN+rVV10 single point, 5 runs (8 atoms): from 7 s (54 k-points) to 28 s (180 k-points) on 4 vCPUs (Intel Xeon), summing to 74 s.", "r²SCAN+rVV10 relaxation (8 atoms, 80 k-points, 5 steps): 11 s on 16 vCPUs (Intel Xeon).", "r²SCAN+rVV10 single point with band energies (8 atoms, 120 k-points, bands at 192 k-points): 11 s on 16 vCPUs (Intel Xeon).", "r²SCAN+rVV10 single point with band energies, 2 runs (8 atoms, 120 k-points): 14 s (bands at 5 k-points) and 20 s (bands at 34 k-points) on 4 vCPUs (Intel Xeon).", "r²SCAN+rVV10+SOC single point with band energies (8 atoms, 54 k-points, bands at 12 k-points): 9 s on 16 vCPUs (Intel Xeon).", "r²SCAN+rVV10+SOC single point with density of states (8 atoms, 80 k-points, 640-point k-mesh for the density of states): 1.7 min on 16 vCPUs (Intel Xeon).", "Together these used 43 vCPU-minutes."]}}